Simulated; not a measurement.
{"formula": "Cr2PtN", "space_group": "Pmmn", "property": "electric field gradients and quadrupole couplings", "method": {"name": "r²SCAN", "program": "dft", "known_error": "In our tests on 74 crystals, none a known magnet or with a U, 83 quadrupole couplings lay typically 10% from the measured ones, but small ones can be far off, and in four salts with nearly degenerate d orbitals Fe's Mössbauer splittings were mostly 1.6 to 3 times too large."}, "notes": ["The gradients are for atoms at rest. Vzz is the tensor's principal value of largest size. A coupling is the size of eQVzz/h, for the isotope's tabulated quadrupole moment Q (Stone, IAEA, INDC(NDS)-0833, 2021). A site's number counts its element's sites in the structure's order.", "Spin–orbit coupling is left out, which can move the gradients at and beside Pt. In our tests it moved some heavy elements' by next to nothing, and Bi's in Bi₂Se₃ by over half.", "The gradients are those of the magnetic state, whose order, uneven filling of the orbitals or slight distortion can give a site a gradient or an asymmetry that the structure's symmetry forbids. Where it makes a site's atoms differ, the largest is given. An NQR line leaves out the hyperfine field of that order, which would split it.", "The remaining notes are on the crystal's structure and ground state.", "r²SCAN can give a metal moments that are too large, or that the real one lacks, and can choose the wrong order."], "caution": "Some of these results are doubtful; see the notes after them.", "structure": {"origin_choice": 2, "cell": {"a": 2.827, "b": 4.028, "c": 8.235}, "sites": [["Cr", "2a", 0.25, 0.25, 0.0939], ["Cr", "2a", 0.25, 0.25, 0.7465], ["Pt", "2a", 0.25, 0.25, 0.4105], ["N", "2b", 0.25, 0.75, 0.0809]], "relaxed_in": "r²SCAN", "starting_structure": "a calculated one from the Alexandria database"}, "values": {"sites": {"Cr1": {"Vzz_1e21_V_per_m2": -3.84, "asymmetry": 0.66, "isotope": "53Cr", "quadrupole_coupling_size_MHz": 13.9, "highest_NQR_line_MHz": 7.46}, "Cr2": {"Vzz_1e21_V_per_m2": -2.96, "asymmetry": 0.04, "isotope": "53Cr", "quadrupole_coupling_size_MHz": 10.7, "highest_NQR_line_MHz": 5.37}, "Pt": {"Vzz_1e21_V_per_m2": null}, "N": {"Vzz_1e21_V_per_m2": -1.3, "asymmetry": 0.35, "Vzz_axis": "along b (towards a neighbouring Cr)", "isotope": "14N", "quadrupole_coupling_size_MHz": 0.645, "highest_NQR_line_MHz": 0.539}}}, "ground_state": {"method": "r²SCAN", "program": "dft", "energy_above_hull_meV_per_atom": 174, "magnetic_order": "antiferromagnetic"}, "notes_on_the_results": {"notes": ["In 10²¹ V/m², Vzz comes out as −1.65 (asymmetry 0.66) at Pt. That isn't given as a value, since it's what is left of large parts that cancel, on which our codes have disagreed.", "By Löwdin's projections, N's p orbital along the axis of Vzz holds 1.46 electrons, and the two across it 1.41 each on average. These counts move charge from anions to cations, so they compare only between sites with like neighbours, and to about 0.03 electron. In our tests an imbalance of under 0.2 electron followed the gradient poorly.", "At Cr1 and Cr2, a coarser mesh of k-points may change the gradient by up to a quarter, or by 0.04 × 10²¹ V/m² where it is small.", "The remaining notes are on the crystal's structure and ground state.", "The crystal's relaxation began in space group P2_1/m with 8 atoms in the primitive cell, and ended within 0.03 Å of the higher symmetry of space group Pmmn."]}, "run_times": {"this_property": ["r²SCAN single point with electric field gradients, 2 runs (16 atoms, spin-polarised): 70 s (432 k-points) and 1.7 min (960 k-points) on 16 vCPUs (AMD EPYC).", "r²SCAN single point (16 atoms, 432 k-points, spin-polarised): 90 s on 16 vCPUs (AMD EPYC).", "Together these used 70 vCPU-minutes."]}}